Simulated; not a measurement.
{"formula": "C14H11NO2S", "space_group": "P-1", "property": "refractive index and optical absorption", "method": {"name": "r²SCAN+rVV10 by independent particles, moved to HSE06's gap, without excitons, local fields, phonons or spin–orbit coupling", "program": "dft", "known_error": "In our tests on three crystals of molecules or rare-gas atoms the refractive index was 6 to 9% too high, partly because their relaxed cells are denser than the measured ones."}, "notes": ["Local fields, which are strong in a molecule or a molecular ion, would lower the index most along its bonds, and can halve the birefringence, though they hardly changed a carbonate's.", "The onsets rest on HSE06's gap, which is too narrow in such crystals, and leave out excitons, which lower a real edge and so take back much of that error, or reverse it. In our two tests, that gap lay 0.3 and 0.4 eV above the measured edge of absorption.", "Coordinates of k are in the reciprocal axes of the conventional cell.", "The remaining notes are on the crystal's structure and ground state.", "In a crystal of molecules, the gap in r²SCAN+rVV10 was typically 35 to 45% narrower than by G₀W₀ in our tests."], "structure": {"cell": {"a": 8.018, "b": 9.448, "c": 9.548, "alpha": 117.42, "beta": 113.32, "gamma": 92.18}, "sites": [["C", "2i", 0.01, 0.0435, 0.222], ["C", "2i", 0.038, 0.8279, 0.8056], ["C", "2i", 0.0941, 0.2888, 0.2141], ["C", "2i", 0.1239, 0.3207, 0.7169], ["C", "2i", 0.128, 0.3772, 0.8814], ["C", "2i", 0.1932, 0.028, 0.2701], ["C", "2i", 0.2324, 0.4206, 0.6967], ["C", "2i", 0.2418, 0.5331, 0.0254], ["C", "2i", 0.2772, 0.2735, 0.2602], ["C", "2i", 0.3226, 0.1447, 0.2879], ["C", "2i", 0.3476, 0.577, 0.8414], ["C", "2i", 0.3524, 0.6328, 0.0063], ["C", "2i", 0.4411, 0.3846, 0.2924], ["C", "2i", 0.4644, 0.685, 0.822], ["H", "2i", 0.0334, 0.2001, 0.6034], ["H", "2i", 0.0555, 0.3908, 0.1971], ["H", "2i", 0.0963, 0.0421, 0.7905], ["H", "2i", 0.0405, 0.3014, 0.8972], ["H", "2i", 0.1811, 0.8179, 0.841], ["H", "2i", 0.2247, 0.3784, 0.5672], ["H", "2i", 0.2351, 0.9323, 0.2983], ["H", "2i", 0.2439, 0.579, 0.1532], ["H", "2i", 0.4427, 0.7538, 0.1188], ["H", "2i", 0.4548, 0.5167, 0.3561], ["H", "2i", 0.4664, 0.1887, 0.0655], ["O", "2i", 0.3459, 0.7848, 0.4484], ["O", "2i", 0.3884, 0.9686, 0.7524], ["N", "2i", 0.3832, 0.663, 0.6408], ["S", "2i", 0.4336, 0.8334, 0.6335]], "relaxed_in": "r²SCAN+rVV10", "starting_structure": "a measured one from the Crystallography Open Database"}, "values": {"refractive_index_at_long_wavelengths": 1.8, "electronic_permittivity": 3.24, "refractive_index_at_589_nm": 1.85, "refractive_index_at_589_nm_by_polarisation": {"at 46° from c": 1.76, "at 46° from a": 1.78, "another way at 46° from a": 1.99}, "birefringence_at_long_wavelengths": 0.204, "birefringence_at_589_nm": 0.239, "abbe_number": 23, "onset_of_direct_absorption_at_1_per_μm_eV": 4.6, "onset_above_band_gap_eV": 0.01, "onset_of_direct_absorption_at_10_per_μm_eV": 4.71, "direct_absorption_at_589_nm_per_μm": 0, "efficiency_of_an_ideal_solar_cell_0.5_μm_thick_by_direct_absorption_percent": 0.0}, "ground_state": {"method": "r²SCAN+rVV10", "program": "dft", "energy_above_hull_meV_per_atom": 263, "magnetic_order": "none"}, "notes_on_the_results": {"notes": ["Every transition is moved up by 0.75 eV, which makes the least direct gap 4.60 eV, as in HSE06. That is also its band gap, to within 0.02 eV.", "The transition across r²SCAN+rVV10's least direct gap, at a point near k = (0.41, −0.07, 0.19), is weak: its Kane energy 2|p|²/m is 0.10 eV, as a mean over polarisations. The first transition at that point whose mean Kane energy is 1 eV or more lies 0.47 eV higher.", "Some polarisation reaches 1 per μm at 4.60 eV, and at 4.75 eV all of them do, a spread of 0.15 eV. The first polarisation lies at 42° from b and the last at 43° from a, 86° apart.", "Up to 12 eV, the mean ε₂, smoothed by 0.1 eV, has peaks of 2.8 at 4.8 eV and 6.2 at 5.8 eV.", "The remaining notes are on the crystal's structure and ground state.", "Its volume ends 7% smaller than in the measured structure from which it began. The calculation leaves out thermal and zero-point expansion."]}, "run_times": {"this_property": ["HSE06 single point with band energies (58 atoms, 12 k-points, bands at 10 k-points): 59 s on 16 vCPUs (Intel Xeon).", "r²SCAN+rVV10 single point with independent-particle optics (58 atoms, 36 k-points, 229 bands, k·p interpolation between the k-points): 58 s on 16 vCPUs (Intel Xeon).", "r²SCAN+rVV10 single point with independent-particle optics (58 atoms, 36 k-points, 1 k-point for the optics, 87 empty bands): 20 s on 16 vCPUs (AMD EPYC).", "Together these used 37 vCPU-minutes."]}}